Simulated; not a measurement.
{"material": "amorphous Mg₀.₇Hf₀.₃O₁.₃ on SiGe", "family": "amorphous insulators on silicon, germanium and other cubic channels", "design": {"channel": "SiGe", "host": "Mg", "guest": "Hf", "share": 0.3, "nitrogen": 0}, "what": "one cell of amorphous Mg₀.₇Hf₀.₃O₁.₃", "formula": "Hf15Mg35O65", "method": "Quenched from the melt with the learned potential PET-MAD, which also gave the vibrations, and relaxed with its cell in r²SCAN (our DFT code). The gap with vibrations is from one snapshot, so its difference from the gap at rest is noisy. A gap is at Γ. It passes over one filled level for every 20 anions, and up to as many empty ones that are spread over fewer than ten atoms. The optical permittivity is from r²SCAN in VASP.", "check_against_measurements": {"summary": "This method failed its check, against internal photoemission from one group on 12 channels and photoemission from seven groups on silicon. Between channels, a change in the insulator's conduction edge over the channel's valence edge was 0.68 eV off (root mean square), where 0.5 was allowed and predicting no change gives 0.70. A change of insulator was 0.69 eV off for electrons, against 0.64, and 0.87 for holes, against 0.92. Without silica, both were about twice as far off as predicting no change. Against internal photoemission, the conduction edges of insulators other than silica lay 0.5 eV too low on silicon, on average, and 0.5 eV too high on germanium. Barriers for holes were 0.7 eV too high on average, and Al₂O₃'s and HfO₂'s on silicon 0.9 to 2.3 eV too high. Nine of the alloy channels weren't compared, SiGe among them. The channel's gap, which the barrier for electrons subtracts, is unchecked, as are the density, the permittivity and the bonds.", "properties": {}}, "caveats": ["By our own rule, a cell is partly crystallised if its cations' strongest Bragg peak is over half a perfect crystal's. Glassy ones have 0.15 to 0.4 of it, and some lie between.", "The hybrid's gaps of these glasses can miss those of real films by about 2 eV either way. Silica's is 9.9 eV against a measured 8.9 (Afanas'ev and Stesmans, 2000)."], "quench_ps": 14.4, "partly_crystallised": false, "density_g_cm3": 5.499, "optical_permittivity_zz": 3.333, "gap_ev": {"r2scan": 4.229, "hse06": 5.205, "dielectric_dependent_pbe0": 6.413, "dielectric_dependent_pbe0_with_vibrations": 6.152}, "cations": {"Hf": {"anions_around": 6.133, "median_bond_angstrom": 2.094}, "Mg": {"anions_around": 4.857, "median_bond_angstrom": 2.045}}, "largest_force_left_ev_angstrom": 0.016, "structure_from_learned_potential": {"lattice_angstrom": [[11.143, 0.0, 0.0], [0.0, 11.143, 0.0], [0.0, 0.0, 11.143]], "sites_fractional": [["Mg", 0.5497, 0.3548, 0.1304], ["Hf", 0.6774, 0.6809, 0.8154], ["Hf", 0.4673, 0.8393, 0.965], ["Hf", 0.8399, 0.2348, 0.3842], ["Mg", 0.2631, 0.0884, 0.479], ["O", 0.1172, 0.9811, 0.4427], ["O", 0.6621, 0.2007, 0.4702], ["O", 0.5386, 0.5548, 0.7896], ["Mg", 0.8794, 0.7384, 0.2324], ["Mg", 0.9438, 0.0522, 0.1884], ["O", 0.7721, 0.8422, 0.8341], ["O", 0.6268, 0.1862, 0.1], ["Hf", 0.6607, 0.0225, 0.1779], ["O", 0.9764, 0.4929, 0.6869], ["O", 0.1066, 0.99, 0.1365], ["O", 0.9783, 0.2047, 0.279], ["O", 0.378, 0.2316, 0.489], ["O", 0.1615, 0.1022, 0.6372], ["O", 0.2623, 0.0802, 0.2982], ["Hf", 0.6243, 0.6767, 0.1575], ["O", 0.3197, 0.8183, 0.3853], ["Mg", 0.7794, 0.516, 0.3498], ["Hf", 0.9022, 0.4156, 0.8467], ["Hf", 0.9999, 0.0029, 0.5732], ["Mg", 0.8449, 0.4298, 0.142], ["Mg", 0.7995, 0.172, 0.6996], ["Mg", 0.147, 0.7757, 0.7412], ["O", 0.0451, 0.4902, 0.9419], ["O", 0.5679, 0.6855, 0.3288], ["Hf", 0.1473, 0.5009, 0.6322], ["O", 0.8241, 0.6782, 0.4064], ["Mg", 0.4154, 0.1576, 0.2598], ["Mg", 0.0612, 0.2526, 0.6461], ["O", 0.2318, 0.6183, 0.7377], ["O", 0.599, 0.9796, 0.9917], ["O", 0.1258, 0.3544, 0.5176], ["O", 0.7505, 0.6821, 0.6459], ["Mg", 0.1477, 0.2018, 0.2331], ["O", 0.6571, 0.0479, 0.6435], ["Mg", 0.8558, 0.8412, 0.6845], ["O", 0.5135, 0.5397, 0.1106], ["Mg", 0.3373, 0.394, 0.3745], ["O", 0.3004, 0.8547, 0.7186], ["Mg", 0.9811, 0.0759, 0.8843], ["Mg", 0.4672, 0.8671, 0.607], ["O", 0.9155, 0.1735, 0.547], ["O", 0.8169, 0.3537, 0.9934], ["O", 0.8543, 0.9128, 0.5148], ["O", 0.6283, 0.7327, 0.9842], ["Mg", 0.1323, 0.4193, 0.1066], ["Mg", 0.3962, 0.6922, 0.7505], ["O", 0.0962, 0.7464, 0.9022], ["O", 0.3657, 0.9857, 0.9324], ["O", 0.9958, 0.4835, 0.2092], ["O", 0.477, 0.6863, 0.5784], ["O", 0.274, 0.5095, 0.0434], ["Mg", 0.9821, 0.7492, 0.4672], ["Mg", 0.6009, 0.3486, 0.396], ["O", 0.5345, 0.8269, 0.7846], ["O", 0.4733, 0.3251, 0.2844], ["O", 0.6714, 0.1664, 0.8459], ["O", 0.2149, 0.7658, 0.1534], ["O", 0.511, 0.339, 0.9486], ["O", 0.6536, 0.5039, 0.4891], ["O", 0.199, 0.3527, 0.7407], ["Mg", 0.9553, 0.6524, 0.9505], ["Mg", 0.8165, 0.4849, 0.5978], ["O", 0.8588, 0.0468, 0.0297], ["Hf", 0.6585, 0.7055, 0.4846], ["Mg", 0.6596, 0.9799, 0.8069], ["Mg", 0.1968, 0.6009, 0.9134], ["O", 0.1001, 0.5965, 0.4757], ["O", 0.3357, 0.4859, 0.5465], ["O", 0.374, 0.6861, 0.9329], ["Mg", 0.7649, 0.1924, 0.9911], ["O", 0.4614, 0.7894, 0.1452], ["O", 0.9089, 0.02, 0.737], ["Hf", 0.4969, 0.1496, 0.9556], ["Mg", 0.4463, 0.5072, 0.9468], ["Mg", 0.4818, 0.8523, 0.3261], ["Mg", 0.1421, 0.2721, 0.8882], ["O", 0.7207, 0.8474, 0.1801], ["O", 0.5144, 0.3353, 0.6554], ["O", 0.8926, 0.4109, 0.4434], ["Mg", 0.7112, 0.005, 0.4732], ["O", 0.1396, 0.2474, 0.0597], ["O", 0.3964, 0.024, 0.5866], ["O", 0.7396, 0.3551, 0.2762], ["O", 0.1583, 0.0836, 0.8756], ["O", 0.7739, 0.5866, 0.1857], ["O", 0.9761, 0.2481, 0.8136], ["O", 0.0224, 0.811, 0.3072], ["Mg", 0.3368, 0.6525, 0.4572], ["Hf", 0.5194, 0.1614, 0.5976], ["Hf", 0.0619, 0.4497, 0.3727], ["Mg", 0.6141, 0.3466, 0.8028], ["O", 0.3235, 0.5639, 0.3094], ["O", 0.427, 0.1516, 0.7761], ["O", 0.3824, 0.1645, 0.0859], ["O", 0.7877, 0.068, 0.3001], ["O", 0.8136, 0.581, 0.875], ["O", 0.5239, 0.018, 0.2803], ["O", 0.1906, 0.3623, 0.2821], ["Hf", 0.339, 0.6378, 0.1549], ["Hf", 0.1809, 0.897, 0.2941], ["O", 0.5933, 0.8725, 0.4759], ["O", 0.7708, 0.364, 0.7213], ["Hf", 0.2895, 0.0298, 0.7558], ["Mg", 0.3337, 0.3282, 0.6307], ["Mg", 0.0861, 0.8305, 0.0552], ["Mg", 0.7906, 0.8686, 0.0073], ["Mg", 0.2307, 0.084, 0.0387], ["Mg", 0.5103, 0.5086, 0.6097], ["O", 0.0253, 0.8198, 0.6303], ["O", 0.9226, 0.7734, 0.0668]]}, "structure_after_r2scan": {"lattice_angstrom": [[11.138, 0.123, 0.06], [0.123, 10.956, 0.096], [0.06, 0.096, 11.307]], "sites_fractional": [["Mg", 0.5071, 0.3447, 0.1239], ["Hf", 0.6779, 0.6847, 0.8109], ["Hf", 0.4646, 0.8362, 0.9635], ["Hf", 0.8509, 0.2281, 0.3883], ["Mg", 0.2685, 0.0754, 0.4855], ["O", 0.1272, 0.9498, 0.4603], ["O", 0.668, 0.1954, 0.4784], ["O", 0.5515, 0.5491, 0.7882], ["Mg", 0.8675, 0.7435, 0.2304], ["Mg", 0.9413, 0.0186, 0.2053], ["O", 0.7707, 0.8447, 0.8369], ["O", 0.6225, 0.1906, 0.0935], ["Hf", 0.6611, 0.0267, 0.1763], ["O", 0.9836, 0.4769, 0.6784], ["O", 0.1169, 0.994, 0.1345], ["O", 0.9812, 0.1731, 0.2882], ["O", 0.3786, 0.2265, 0.4989], ["O", 0.1642, 0.1065, 0.6339], ["O", 0.2581, 0.0746, 0.3068], ["Hf", 0.6149, 0.6686, 0.158], ["O", 0.323, 0.8087, 0.3674], ["Mg", 0.7977, 0.5117, 0.3472], ["Hf", 0.9034, 0.4218, 0.8443], ["Hf", 0.0084, 0.0062, 0.5842], ["Mg", 0.8422, 0.4249, 0.1413], ["Mg", 0.8211, 0.1883, 0.7115], ["Mg", 0.1356, 0.78, 0.7523], ["O", 0.0494, 0.4859, 0.9368], ["O", 0.5506, 0.672, 0.3286], ["Hf", 0.1521, 0.5138, 0.6238], ["O", 0.8273, 0.6819, 0.4001], ["Mg", 0.4058, 0.1555, 0.2592], ["Mg", 0.0694, 0.268, 0.6383], ["O", 0.2273, 0.6226, 0.7387], ["O", 0.5984, 0.9782, 0.9884], ["O", 0.1497, 0.3673, 0.5071], ["O", 0.738, 0.7062, 0.6396], ["Mg", 0.1392, 0.1892, 0.2236], ["O", 0.6408, 0.0151, 0.641], ["Mg", 0.8441, 0.8536, 0.6807], ["O", 0.5032, 0.5324, 0.1154], ["Mg", 0.3263, 0.3761, 0.3891], ["O", 0.2859, 0.8592, 0.7373], ["Mg", 0.9809, 0.0741, 0.8892], ["Mg", 0.5156, 0.8789, 0.6115], ["O", 0.926, 0.1841, 0.5552], ["O", 0.8188, 0.3577, 0.9904], ["O", 0.8639, 0.9295, 0.5115], ["O", 0.6235, 0.7211, 0.9832], ["Mg", 0.1299, 0.4156, 0.1044], ["Mg", 0.3887, 0.7057, 0.743], ["O", 0.0976, 0.7478, 0.9139], ["O", 0.3676, 0.9938, 0.9367], ["O", 0.9936, 0.4841, 0.2088], ["O", 0.4848, 0.6931, 0.5792], ["O", 0.2675, 0.5162, 0.0561], ["Mg", 0.9779, 0.7747, 0.4623], ["Mg", 0.6061, 0.344, 0.3889], ["O", 0.5321, 0.8265, 0.7875], ["O", 0.4686, 0.3206, 0.2911], ["O", 0.6759, 0.1691, 0.841], ["O", 0.1998, 0.7566, 0.1661], ["O", 0.503, 0.3423, 0.9411], ["O", 0.6659, 0.4995, 0.4876], ["O", 0.1995, 0.3551, 0.7367], ["Mg", 0.9569, 0.6539, 0.9539], ["Mg", 0.8304, 0.4679, 0.5875], ["O", 0.8536, 0.0426, 0.0387], ["Hf", 0.6601, 0.6984, 0.4752], ["Mg", 0.6629, 0.9864, 0.8106], ["Mg", 0.2022, 0.6016, 0.9151], ["O", 0.0929, 0.613, 0.4768], ["O", 0.3459, 0.4931, 0.5536], ["O", 0.374, 0.6842, 0.9236], ["Mg", 0.7641, 0.1953, 0.9901], ["O", 0.4517, 0.7844, 0.1404], ["O", 0.9069, 0.0235, 0.7418], ["Hf", 0.4952, 0.1504, 0.9525], ["Mg", 0.4576, 0.5199, 0.9448], ["Mg", 0.4833, 0.8523, 0.3176], ["Mg", 0.1353, 0.2793, 0.8839], ["O", 0.7067, 0.8424, 0.179], ["O", 0.5215, 0.334, 0.6539], ["O", 0.9138, 0.4085, 0.4372], ["Mg", 0.7126, 0.0049, 0.4667], ["O", 0.1355, 0.2464, 0.0533], ["O", 0.4003, 0.0139, 0.5921], ["O", 0.7533, 0.3484, 0.2836], ["O", 0.1568, 0.0861, 0.872], ["O", 0.7687, 0.5836, 0.1871], ["O", 0.9725, 0.2473, 0.8125], ["O", 0.9982, 0.8498, 0.2922], ["Mg", 0.3559, 0.6521, 0.4525], ["Hf", 0.5219, 0.1579, 0.5997], ["Hf", 0.0809, 0.4649, 0.3637], ["Mg", 0.6133, 0.3543, 0.8003], ["O", 0.2878, 0.5517, 0.3231], ["O", 0.4303, 0.1526, 0.7744], ["O", 0.3823, 0.179, 0.0857], ["O", 0.7782, 0.0662, 0.3015], ["O", 0.8228, 0.5906, 0.866], ["O", 0.5181, 0.0197, 0.2694], ["O", 0.1888, 0.3474, 0.2753], ["Hf", 0.3291, 0.6326, 0.1727], ["Hf", 0.1804, 0.8997, 0.2955], ["O", 0.6023, 0.8701, 0.4534], ["O", 0.7725, 0.371, 0.7226], ["Hf", 0.2903, 0.0328, 0.7565], ["Mg", 0.3412, 0.3314, 0.6394], ["Mg", 0.0808, 0.8301, 0.064], ["Mg", 0.7808, 0.8664, 0.0075], ["Mg", 0.2324, 0.0878, 0.03], ["Mg", 0.5188, 0.5099, 0.6126], ["O", 0.0152, 0.8207, 0.6409], ["O", 0.9163, 0.7733, 0.0683]]}, "run_times": ["r²SCAN and HSE06 on the channel's crystal in our DFT code (8 atoms): 40 s on 16 vCPUs (AMD EPYC).", "melt, quench and vibrations of the glass with PET-MAD, 6 runs (115 atoms): 2,476 to 5,601 s each on 4 vCPUs (AMD EPYC).", "r²SCAN relaxation of the glass in our DFT code, 6 runs (115 atoms): 113 to 581 s each on 16 vCPUs (AMD EPYC, Intel Xeon).", "levels of the glass in our DFT code, once with HSE06 and twice with dielectric-dependent PBE0, 6 runs (115 atoms): 352 to 670 s each on 16 vCPUs (AMD EPYC, Intel Xeon).", "melt and quench of the insulator on the channel with PET-MAD, 10 runs (242 atoms): 709 to 1,594 s each on 16 vCPUs (AMD EPYC, Intel Xeon).", "r²SCAN relaxation of the stack in our DFT code, 10 runs (242 atoms): 151 to 756 s each on 16 vCPUs (AMD EPYC, Intel Xeon)."]}